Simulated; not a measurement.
{"film": "IrAl", "face": "IrAl(110)", "precursor": "Ir(CH2CHCH2)(CO)3", "co_reactants": ["Al(CH3CH(CH2)CH3)3"], "abbreviations": {"CH3CH(CH2)CH3": "isobutyl, C4H9"}, "about": "A calculated cycle of thermal atomic layer deposition (ALD), in growth on one face of the film itself, so it says nothing of nucleation on another material. Its values are calculated, and use a measurement only where they say so. The precursor and the process may never have been tried, and volatility wasn't calculated. * marks an adsorbed species, (g) a gas and (s) a solid. Formulas show which atoms are joined, and no multiple bonds.", "caveat": "In rev-vdW-DF2's tests of this slab with Cl, CO and an adatom, a finer k-mesh than the energies' moved an energy of adsorption by up to 0.04 eV (2.2%), a wider cell (where the site was the same) by 0.02 eV (1.0%), and more held layers by 0.08 eV (4.1%), where the percentages are of those energies' mean size.", "series": ["Thermal ALD on IrAl(110) with Al(CH3CH(CH2)CH3)3, in which the metal's precursor changes", "Thermal ALD on IrAl(110) from Ir(CH2CHCH2)(CO)3, in which the co-reactant changes", "Thermal ALD from Ir(CH2CHCH2)(CO)3 and Al(CH3CH(CH2)CH3)3, in which the film or its face changes"], "conditions": "Ir(CH2CHCH2)(CO)3 at 10 Pa for 2 s, then Al(CH3CH(CH2)CH3)3 at 100 Pa for 10 s, each followed by 5 s in vacuum.", "method": {"slab": "The slab was cut from the crystal at rev-vdW-DF2's lattice (a = 3.006 Å), and is 6.5 Å thick, with its lowest 50% of atoms held and Al and Ir outermost. In rev-vdW-DF2 it had the lowest surface energy, by only 1 to 3%, of 8 endings of 5 low-index faces that aren't polar, each in its smallest cell, at chemical potentials midway between those of the film's equilibria with its two neighbouring solids.", "dft": "Plane-wave PAW DFT in our DFT code. Each adsorbed fragment and each step was calculated alone on a slab about 11 to 14 Å wide. Learned potentials proposed poses and paths, and rev-vdW-DF2 gave the structures and the adsorbates' harmonic vibrations. r²SCAN+rVV10, optB88-vdW and RPBE are single points on those. optB88-vdW is close kin to rev-vdW-DF2, so their agreement shows little. RPBE has no dispersion, and can leave a molecule unbound on those structures, which acts as a false barrier to its landing, so its kinetics means little for bulky precursors.", "network": "The steps were listed by rule: the loss of each ligand, the scissions of small fragments, chosen transfers of H and of ligands, and the ways to volatile products. A step outside that list may be faster. A metal complex or silane that any of our cycles doses is taken only in the pose in which it lands, even where a step makes it on the face. Some have a form that is lower by 0.2 to about 2 eV, so such a step can be far too slow. A larger ligand breaks down only by the one or two routes that a rough search with the learned potential PET-MAD found easiest, and takes H in one order. That choice matters: for one Ru precursor, adding other cycles' carbon fragments cut the growth 7 to 600 times, and the precursor's own deposition thousands of times. The co-reactant by itself runs on all this cycle's steps, which depend on the precursor's ligands, so its own deposit, and whether growth counts as self-limited, can differ greatly between cycles on one face.", "rates": "Harmonic transition-state theory, on the adsorbates' own modes less a saddle's lowest, with those under 50 cm⁻¹ raised to that, and ideal gases with their full entropy. There's no tunnelling, and equivalent paths count once. Diffusion and a molecule's landing in its adsorbed state are assumed to have no barrier. An atom joins or leaves a solid, with no barrier, as a bare adatom. On a flat face a lone one usually lies well above the solid, so the last ligand may leave more easily at a real step or island. A metal atom can also do so with one of the face's O, as at a kink, and in a further run with one halogen. Either can give etching, which may or may not be real. Where DFT's layers of a compound film's own elements, or of Al or Zn, gather into islands, atoms also pass straight between those and the solids, which can speed etching as well as growth, though a step's values are a lone adatom's. Other atoms first have to leave theirs.", "simulation": "Our own mean-field rate equations, with 15 sites a nm² and nothing fitted to measurements, ran from the clean face for up to 100 cycles. Residues can go on building up for thousands, so even a growth that isn't marked as still changing may later fall, or stop. By-products never return, one with a metal, Si or B but no C or H leaves no faster than its vapour pressure in that functional allows (where it isn't also a reactant, and the calculated solids and 100 Pa of O2 can make it up; RPBE's is often many powers of ten above the others', and can give false etching), and the face keeps its structure. In a cycle, residues stay on top and block the face, and a solid that their chemical potentials favour is only noted. The precursor was also run by itself, on the steps that all its cycles on this face share, and once more with its metal's carbides, nitrides, oxides and phosphides free to grow and one atomic layer of the film within reach. Any carbon of its own can also become graphite, with no barrier, in a third such run, and in no other. In those three its own O, and its N except on a nitride, are crowded as its other fragments are. No other solid has a surface of its own, so the model can miss the growth of an oxide that ends a real window. The cycles ended sooner only where they repeated exactly, or were very slow to integrate. Any others are marked as still changing if their deposit varied by over 5% plus 0.005 atoms a nm² in the last 30, unless they swing. A swing's mean can depend on the time steps. The metal and each calculated compound of the film's two elements can grow, with no barrier to nucleation or to mixing, though a bare metal atom reaches a compound only through its pure solid, and one atomic layer of the earlier film can react in each cycle, or in the whole of a reactant's run by itself. Many windows rest on that depth. Bare foreign adatoms that are under 1e-20 a site name no solid, unless the face also holds islands of them, or bare carbon chains.", "crowding": "A fragment's binding weakens as in DFT's layers of it, or of one with the same two or more atoms other than H, and steeply beyond the densest, which a small cell can make too sharp for a large ligand. Any other, and NH3, is raised by the layer's spreading pressure times its van der Waals footprint, and if it's volatile by at most its binding. Any attraction in DFT's layers is left out, unless single atoms gather into islands. A gas with a calculated vapour pressure counts as volatile above 1e-4 Pa, a sharp switch that can itself start or stop the growth. Only this cycle's own layers lend their curves, so another cycle on this face may crowd the same fragment differently. A molecule that may lie on top of the layer takes almost no room, so one that evaporates slowly can pile up past a layer. A metal complex's saddle is raised as its reactants are, and any other by the mean of its two sides. There are no hydrogen bonds between unlike species, so NH3 and H2O are hindered too much. In 5678 of our rev-vdW-DF2 calculations of a fragment or a saddle in a layer of another, made after this rule was chosen, the mean rise was 0.52 eV, and 0.80 eV by this rule, whose mean error was 0.50 eV (77% of the rises' mean size). 40% of those layers were of O, CO, Cl or F, and 75% on pure metals. A full layer can jam, since a step's products need their whole size in it, which can give a false lack of growth. Growth can be very sensitive to those sizes: making one residue 7% smaller cut one cycle's a hundredfold, and giving fragments that differ only in H their own sizes, in place of one, moved some onsets by over 200 K, in several functionals alike. The model also assumes that H crowds only H, that bare metal atoms crowd only each other, that a co-reactant's own O, N, halogen, Si, B, Al or Zn species crowd only each other (but for O beside a halide or oxide precursor), and that all the rest crowd each other. In DFT's layers those groups do crowd each other. The assumption stands in for a real layer's defects and for reactions on top of it, so the groups' amounts can add up to more than a real face holds. One further run has a single group. Where a layer was calculated in two cells, and its lone fragment binds more strongly in the wider one than in the narrower, that gain is left out, as is any smaller repulsion."}, "checks_against_measurements": ["This model missed our pass mark against published processes (70% of each outcome right, and temperatures within 50 K, better than guessing their median and 75% in order). So did an earlier version, whose cases guided its changes. It ran at its own doses, on flat faces, and is fitted to no case, but wasn't built blind to any. Growth counted, self-limited or not, at any temperature that the paper tried, unless one foreign solid stayed favoured. The figures are rev-vdW-DF2's. Its new cases are too few for a pass. Of 6 processes that grew the metal, it grew it in 3, but all of those are just old cases with one more dose. In 6 that grew an oxide or a nitride, it grew no metal, but nothing else either. For 7 precursors, its temperatures of decomposition were a mean 219 K from the published ones (42% of the absolute temperature; +162 K with its sign), or 120 K (23%; +40 K) if their carbon can become graphite, against 85 K for guessing their median. Many of the published ones are only upper bounds, and one is disputed. On the old cases, which are no test of the changes, it grew the metal in 19 of the 24 that did (RPBE in 4, and rev-vdW-DF2 in 2 if every adsorbate crowds every other), and wrongly in 3 of the 11 that didn't. It was off by 78 K (16%; +58 K) in 18 lowest reported temperatures of growth, against 47 K for guessing, and by 267 K (50%; +255 K) in 8 of decomposition, or 126 K (24%; +37 K) with graphite, against 86 K. Temperatures outside 50 to 650 °C count as those ends, and without graphite 9 of the 15 precursors didn't decompose below 650 °C. Most of the processes that grew the metal burn the ligands of Ru, Rh or Ir, and none confirms the model's growth from a chloride, or of a silicide or an aluminide.", "Against the tabulated enthalpies of 26 whole reactions of 12 precursors (halides, carbonyls and RuO₄), for each molecule of precursor, the mean absolute error was 1.57 eV (47% of the mean size) in rev-vdW-DF2, 1.59 (47%) in r²SCAN+rVV10, 1.94 (57%) in optB88-vdW and 1.76 (52%) in RPBE. Every one was too far uphill in every method, so the methods' spread doesn't show this error. VASP repeated three of them in all but RPBE, and was a further 0.05 to 0.36 eV uphill (2% to 13% of the error). In rev-vdW-DF2, 93 differences between them of over 0.3 eV (5.1 on average) were 15% off, and 95% had the right sign. So rev-vdW-DF2 missed our pass mark (0.5 eV and 15%). For 3 that burn two precursors' ligands, the mean absolute error was 5.53 eV (8.9% of the mean size) in rev-vdW-DF2, 4.46 (7.1%) in r²SCAN+rVV10, 5.67 (9.1%) in optB88-vdW and 4.88 (7.8%) in RPBE. So rev-vdW-DF2 missed our pass mark (the same).", "Against 15 barriers of small molecules on Ru, Rh, Ir and NiAl, derived from measurements (three are those of functionals that match molecular beams, one of them RPBE), the mean absolute error was 0.41 eV (46% of the mean size) in rev-vdW-DF2, 0.50 (55%) in r²SCAN+rVV10, 0.35 (39%) in optB88-vdW and 0.16 (18%) in RPBE. On average rev-vdW-DF2 put the 7 from the gas 0.56 eV (77%) too low, the 5 splittings on the surface 0.29 eV (31%) too low and the 3 recombinations 0.28 eV (22%) too high. In rev-vdW-DF2, 29 differences between them of over 0.2 eV (0.87 on average) were 58% off, and 86% had the right sign. So rev-vdW-DF2 missed our pass mark (0.2 eV and 25%, with differences under 50% off and 85% right in sign). RPBE met it. Trends between faces are barely tested. No measured case had a halogen, a precursor or a large ligand, or was on Mo or a silicide.", "Against 9 binding energies of H, O and small molecules on Ru, Rh and Ir, derived from measurements, the mean absolute error was 0.33 eV (29% of the mean size) in rev-vdW-DF2, 0.49 (43%) in r²SCAN+rVV10, 0.33 (29%) in optB88-vdW and 0.29 (25%) in RPBE. In rev-vdW-DF2, all of them were too strong. RPBE's error is mostly that of NH₃ and two alkanes, which it binds too weakly or not at all. In rev-vdW-DF2, 7 differences between them of over 0.2 eV (0.61 on average) were 25% off, and 100% had the right sign. So rev-vdW-DF2 missed our pass mark (0.2 eV and 25%, with differences under 50% off and 85% right in sign). Trends between faces are barely tested. No measured case had a halogen, a precursor or a large ligand, or was on Mo or a compound."], "this_network": {"fragments": 69, "steps": {"with a saddle": 97, "with no saddle on their lowest proposed path": 3, "with an estimated top": 2}, "layers": 14}, "how_steps_are_given": "Each functional's list is the reaction energy and the barrier (electronic, in eV), and log10 of the rate constant per second at 200, 300 and 400 °C. All are for the bare face, and count from reactants that lie apart, so crowding changes them. A rate is the constant times each reactant's coverage, and a landing's is for one site at its dose's pressure. The bonds and the prefactor are rev-vdW-DF2's, and the prefactor goes with the electronic barrier at 300 °C. The lists of fastest steps rank only scissions, chosen transfers and desorption, and not additions or most other reverse steps, which may be faster.", "cycle": {"simulation": "rev-vdW-DF2's at 275 °C", "outcome": "unlimited growth, off the film's composition, with solid C favoured; the co-reactant by itself, from the clean face, goes on depositing its own metal", "its last cycle's balance for each Ir atom, to two figures, without traces but with side reactions, which an endless supply of gas can make huge": "2.7 Al(CH3CH(CH2)CH3)3(g) + Ir(CH2CHCH2)(CO)3(g) → 0.011 Ir2Al9(s) + 0.8 IrAl3(s) + 0.18 IrAl(s) + 7.7 CH3C(CH2)CH3(g) + 0.18 CH2CCH2(g) + 0.41 CH3CCH(g) + 1.3 C2H2(g) + 3 CO(g) + 5.4 H2(g)", "route": "One closed route along that cycle's net flows, for one unit of IrAl3. Others run beside it, so its net reaction needn't be the balance.", "net": {"reaction": "3 Al(CH3CH(CH2)CH3)3(g) + Ir(CH2CHCH2)(CO)3(g) → IrAl3(s) + 9 CH3C(CH2)CH3(g) + 3/2 C2H2(g) + 3 CO(g) + 11/2 H2(g)", "electronic energy, and free energy at 200, 300 and 400 °C with each gas at 1 bar, in eV": {"rev-vdW-DF2": [8.93, -3.15, -5.3, -7.46], "r²SCAN+rVV10": [9.8, -2.29, -4.44, -6.59], "optB88-vdW": [9.1, -2.99, -5.14, -7.29], "RPBE": [6.56, -5.52, -7.67, -9.83]}, "agreement": "The functionals agree on the sign at 300 °C, where they differ by up to 3.23 eV, or 57% of its mean size.", "by_other_methods": {"about": "Enthalpy at 298 K, partly from measurement. The gases and the solid's free atoms are in each method, in Gaussians, with rev-vdW-DF2's vibrations. The atoms condense by their elements' measured enthalpies of sublimation (CRC Handbook, 2000), and a compound forms from its elements in rev-vdW-DF2. It has no spin–orbit coupling, whose lowering of a heavy atom would put deposition further downhill. No rate or simulation uses it. Against the tabulated enthalpies of 12 reductions of gaseous halides and oxides by H₂, the mean absolute error was 0.46 eV (20% of the mean size) in ωB97M-V, 0.55 (23%) in ωB97M(2) and 0.35 (15%) in CCSD(T). So ωB97M-V missed our pass mark (0.5 eV and 15%). On the 26 reactions by which the slabs' methods were checked, the mean absolute error was 0.72 eV (21% of the mean size) in ωB97M-V, 0.85 (25%) in ωB97M(2) and 0.32 (9.4%) in CCSD(T). On the 3 that burn ligands, the mean absolute error was 1.68 eV (2.7% of the mean size) in ωB97M-V, 1.68 (2.7%) in ωB97M(2) and 0.32 (2.1%) in CCSD(T) (on the 1 that gave a value). No scored case had Rh or Ir.", "enthalpy_at_25_°C_eV": {"CCSD(T)": 7.22, "ωB97M-V": 7.74, "ωB97M(2)": 8.45}}}, "doses": [{"dose": "Ir(CH2CHCH2)(CO)3", "sum": "Ir(CH2CHCH2)(CO)3(g) + Al* → IrAl(s) + CHCHCH* + 3 CO(g) + H2(g)", "steps": [{"step": "Ir(CH2CHCH2)(CO)3(g) → Ir(CH2CHCH2)(CO)3*", "rev-vdW-DF2": [-3.61, 0.0, 3.7, 3.6, 3.6], "r²SCAN+rVV10": [-4.06, 0.0, 3.7, 3.6, 3.6], "optB88-vdW": [-3.5, 0.0, 3.7, 3.6, 3.6], "RPBE": [-1.69, 0.0, 3.7, 3.6, 3.6]}, {"step": "Ir(CH2CHCH2)(CO)3* → Ir(CH2CHCH2)(CO)2* + CO*", "rev-vdW-DF2": [-0.88, 0.51, 7.7, 8.6, 9.2], "r²SCAN+rVV10": [-1.01, 0.5, 7.8, 8.7, 9.3], "optB88-vdW": [-0.86, 0.53, 7.5, 8.4, 9.1], "RPBE": [-1.22, 0.48, 8.0, 8.9, 9.4], "bonds_at_the_saddle": "Ir–C 2.60 Å", "log10_prefactor": 13.1}, {"step": "Ir(CH2CHCH2)(CO)2* → Ir(CH2CHCH2)(CO)* + CO*", "rev-vdW-DF2": [-0.48, 0.27, 9.9, 10.4, 10.7], "r²SCAN+rVV10": [-0.53, 0.26, 10.0, 10.5, 10.9], "optB88-vdW": [-0.49, 0.24, 10.2, 10.6, 11.0], "RPBE": [-0.58, 0.2, 10.6, 11.0, 11.3], "bonds_at_the_saddle": "Ir–C 2.84 Å", "log10_prefactor": 12.8}, {"step": "Ir(CH2CHCH2)(CO)* → Ir(CH2CHCH2)* + CO*", "rev-vdW-DF2": [0.01, 0.61, 6.0, 7.1, 7.9], "r²SCAN+rVV10": [-0.04, 0.68, 5.2, 6.5, 7.4], "optB88-vdW": [0.0, 0.57, 6.4, 7.5, 8.2], "RPBE": [-0.13, 0.59, 6.3, 7.3, 8.1], "bonds_at_the_saddle": "Ir–C 2.41 Å", "log10_prefactor": 12.5}, {"step": "Ir(CH2CHCH2)* → Ir(CH2CHCH)* + H*", "rev-vdW-DF2": [-0.11, 0.74, 6.0, 7.1, 7.9], "r²SCAN+rVV10": [-0.18, 0.72, 6.2, 7.3, 8.1], "optB88-vdW": [0.01, 0.89, 4.3, 5.8, 6.8], "RPBE": [0.09, 0.93, 4.0, 5.5, 6.5], "bonds_at_the_saddle": "C–H 1.61 Å", "log10_prefactor": 13.6}, {"step": "Ir(CH2CHCH)* → Ir* + CH2CHCH*", "rev-vdW-DF2": [0.93, 1.24, 0.3, 2.6, 4.2], "r²SCAN+rVV10": [1.03, 1.31, -0.4, 2.0, 3.7], "optB88-vdW": [0.86, 1.24, 0.3, 2.6, 4.2], "RPBE": [1.03, 1.46, -2.0, 0.7, 2.6], "bonds_at_the_saddle": "Ir–C 3.00 Å", "log10_prefactor": 13.5}, {"step": "CH2CHCH* → CHCHCH* + H*", "rev-vdW-DF2": [-0.42, 0.36, 10.5, 11.0, 11.4], "r²SCAN+rVV10": [-0.5, 0.29, 11.3, 11.7, 11.9], "optB88-vdW": [-0.4, 0.44, 9.7, 10.3, 10.8], "RPBE": [-0.44, 0.38, 10.3, 10.9, 11.2], "bonds_at_the_saddle": "C–H 1.51 Å", "log10_prefactor": 14.2}, {"step": "CO* → CO(g)", "times": "3", "rev-vdW-DF2": [2.19, 2.19, -6.7, -2.8, -0.1], "r²SCAN+rVV10": [2.42, 2.42, -9.0, -4.7, -1.7], "optB88-vdW": [2.11, 2.11, -5.8, -2.0, 0.6], "RPBE": [1.85, 1.85, -3.1, 0.2, 2.5], "log10_prefactor": 16.5}, {"step": "2 H* → H2*, with no saddle by assumption", "note": "Many starts of H2* fell apart as they relaxed on the learned potential PET-MAD, so the simulation lets it split and rejoin with no saddle, beside any path that has one. DFT didn't test that.", "reaction_energy_eV": {"rev-vdW-DF2": 1.2, "r²SCAN+rVV10": 1.43, "optB88-vdW": 1.09, "RPBE": 1.04}}, {"step": "H2* → H2(g)", "rev-vdW-DF2": [0.04, 0.04, 11.7, 11.6, 11.5], "r²SCAN+rVV10": [0.04, 0.04, 11.7, 11.6, 11.5], "optB88-vdW": [0.06, 0.06, 11.5, 11.5, 11.4], "RPBE": [-0.01, 0.0, 12.2, 12.0, 11.9], "log10_prefactor": 11.9}, {"step": "Ir* → Ir(s)", "reaction_energy_eV": {"rev-vdW-DF2": -1.71, "r²SCAN+rVV10": -1.82, "optB88-vdW": -1.55, "RPBE": -1.53}}, {"step": "1/3 Ir(s) + Al* → 1/3 IrAl3(s)", "times": "3", "reaction_energy_eV": {"rev-vdW-DF2": 0.01, "r²SCAN+rVV10": -0.05, "optB88-vdW": 0.0, "RPBE": -0.2}}, {"step": "1/2 IrAl3(s) → 1/2 IrAl(s) + Al*", "times": "2", "reaction_energy_eV": {"rev-vdW-DF2": -0.5, "r²SCAN+rVV10": -0.49, "optB88-vdW": -0.49, "RPBE": -0.29}}]}, {"dose": "Al(CH3CH(CH2)CH3)3", "sum": "IrAl(s) + 3 Al(CH3CH(CH2)CH3)3(g) + CHCHCH* → IrAl3(s) + Al* + 9 CH3C(CH2)CH3(g) + 3/2 C2H2(g) + 9/2 H2(g)", "steps": [{"step": "Al(CH3CH(CH2)CH3)3(g) → Al(CH3CH(CH2)CH3)3*", "times": "3", "rev-vdW-DF2": [-1.79, 0.0, 4.8, 4.7, 4.7], "r²SCAN+rVV10": [-2.09, 0.0, 4.8, 4.7, 4.7], "optB88-vdW": [-1.9, 0.0, 4.8, 4.7, 4.7], "RPBE": [0.44, 0.44, -5.7, -4.9, -4.4]}, {"step": "Al(CH3CH(CH2)CH3)3* → Al(CH3CH(CH2)CH3)2* + CH3CH(CH2)CH3*", "times": "3", "note": "Its lowest proposed path had no saddle. Any further barrier is the height of a pose on that path over the lowest one.", "rev-vdW-DF2": [-1.04, 0.0, 12.7, 12.7, 12.7], "r²SCAN+rVV10": [-1.13, 0.0, 12.2, 12.3, 12.3], "optB88-vdW": [-0.95, 0.0, 12.8, 12.8, 12.8], "RPBE": [-1.08, 0.0, 13.0, 13.1, 13.1], "log10_prefactor": 12.7}, {"step": "Al(CH3CH(CH2)CH3)2* → Al(CH3CH(CH2)CH3)* + CH3CH(CH2)CH3*", "times": "3", "rev-vdW-DF2": [-0.29, 0.45, 7.8, 8.7, 9.4], "r²SCAN+rVV10": [-0.32, 0.43, 8.1, 8.9, 9.5], "optB88-vdW": [-0.19, 0.52, 7.1, 8.1, 8.9], "RPBE": [-0.71, 0.36, 8.8, 9.5, 10.0], "bonds_at_the_saddle": "Al–C 2.69 Å", "log10_prefactor": 12.7}, {"step": "Al(CH3CH(CH2)CH3)* → Al* + CH3CH(CH2)CH3*", "times": "3", "rev-vdW-DF2": [0.69, 1.55, -3.1, -0.3, 1.6], "r²SCAN+rVV10": [0.76, 1.8, -5.8, -2.6, -0.3], "optB88-vdW": [0.77, 1.59, -3.5, -0.7, 1.3], "RPBE": [1.15, 2.05, -8.5, -4.8, -2.2], "bonds_at_the_saddle": "Al–C 3.03 Å", "log10_prefactor": 13.3}, {"step": "CH3CH(CH2)CH3* → CH3C(CH2)CH3* + H*", "times": "9", "rev-vdW-DF2": [-0.58, 0.51, 9.1, 9.8, 10.4], "r²SCAN+rVV10": [-0.73, 0.48, 9.4, 10.1, 10.6], "optB88-vdW": [-0.48, 0.55, 8.6, 9.4, 10.0], "RPBE": [-0.33, 0.65, 7.6, 8.6, 9.3], "bonds_at_the_saddle": "C–H 1.73 Å", "log10_prefactor": 14.3}, {"step": "CH3C(CH2)CH3* → CH3C(CH2)CH3(g)", "times": "9", "rev-vdW-DF2": [1.17, 1.17, 5.9, 7.9, 9.3], "r²SCAN+rVV10": [1.4, 1.4, 3.4, 5.8, 7.6], "optB88-vdW": [1.1, 1.1, 6.6, 8.5, 9.8], "RPBE": [0.11, 0.11, 13.0, 13.1, 13.1], "log10_prefactor": 18.2}, {"step": "CHCHCH* → C2H2* + CH*", "rev-vdW-DF2": [0.21, 1.34, -0.8, 1.5, 3.2], "r²SCAN+rVV10": [0.02, 1.31, -0.5, 1.8, 3.4], "optB88-vdW": [0.35, 1.47, -2.3, 0.4, 2.2], "RPBE": [0.33, 1.5, -2.6, 0.1, 2.0], "bonds_at_the_saddle": "C–C 2.13 Å", "log10_prefactor": 13.3}, {"step": "1/2 IrAl(s) + Al* → 1/2 IrAl3(s)", "times": "2", "reaction_energy_eV": {"rev-vdW-DF2": 0.5, "r²SCAN+rVV10": 0.49, "optB88-vdW": 0.49, "RPBE": 0.29}}, {"step": "2 CH* → C2H2*", "times": "1/2", "rev-vdW-DF2": [-1.17, 0.81, 3.3, 4.8, 5.9], "r²SCAN+rVV10": [-1.2, 0.86, 2.7, 4.4, 5.5], "optB88-vdW": [-1.25, 0.73, 4.1, 5.5, 6.5], "RPBE": [-1.05, 0.98, 1.5, 3.4, 4.7], "bonds_at_the_saddle": "C–C 2.18 Å", "log10_prefactor": 12.0}, {"step": "C2H2* → C2H2(g)", "times": "3/2", "rev-vdW-DF2": [2.75, 2.75, -11.4, -6.5, -3.0], "r²SCAN+rVV10": [3.1, 3.1, -15.1, -9.5, -5.6], "optB88-vdW": [2.6, 2.6, -9.8, -5.1, -1.8], "RPBE": [2.08, 2.08, -4.2, -0.5, 2.1], "log10_prefactor": 17.7}, {"step": "2 H* → H2*, with no saddle by assumption", "times": "9/2", "values": "as above"}, {"step": "H2* → H2(g)", "times": "9/2", "values": "as above"}]}]}, "competing_reactions": {"fastest_steps_of_each_reactant_and_ligand": {"Ir(CH2CHCH2)(CO)3*": [{"step": "Ir(CH2CHCH2)(CO)3* → Ir(CO)3* + CH2CHCH2*", "rev-vdW-DF2": [-0.46, 0.47, 9.1, 10.0, 10.6], "r²SCAN+rVV10": [-0.47, 0.56, 8.2, 9.2, 9.9], "optB88-vdW": [-0.42, 0.36, 10.3, 10.9, 11.4], "RPBE": [-0.65, 0.27, 11.2, 11.7, 12.1], "bonds_at_the_saddle": "Ir–C 3.47 Å", "log10_prefactor": 14.1}, {"step": "Ir(CH2CHCH2)(CO)3* → Ir(CH2CHCH2)(CO)2* + CO*", "values": "as above"}, {"step": "Ir(CH2CHCH2)(CO)3* + H* → Ir(CO)3* + CH3CHCH2*", "note": "Its top isn't a converged saddle, but is held where a learned potential's was.", "rev-vdW-DF2": [-0.2, 0.77, 5.9, 7.2, 8.2], "r²SCAN+rVV10": [-0.17, 0.87, 4.8, 6.3, 7.4], "optB88-vdW": [-0.24, 0.71, 6.6, 7.8, 8.7], "RPBE": [-0.54, 0.64, 7.3, 8.4, 9.2], "log10_prefactor": 14.0}, {"step": "Ir(CH2CHCH2)(CO)3* → Ir(CH2CHCH2)(CO)3(g)", "rev-vdW-DF2": [3.61, 3.61, -17.9, -11.3, -6.7], "r²SCAN+rVV10": [4.06, 4.06, -22.7, -15.3, -10.1], "optB88-vdW": [3.5, 3.5, -16.7, -10.3, -5.9], "RPBE": [1.69, 1.69, 2.6, 5.6, 7.7], "log10_prefactor": 20.4}], "Al(CH3CH(CH2)CH3)3*": [{"step": "Al(CH3CH(CH2)CH3)3* → Al(CH3CH(CH2)CH3)2* + CH3CH(CH2)CH3*", "values": "as above"}, {"step": "Al(CH3CH(CH2)CH3)3* → Al(CH3CH(CH2)CH3)3(g)", "rev-vdW-DF2": [1.79, 1.79, -0.3, 3.1, 5.6], "r²SCAN+rVV10": [2.09, 2.09, -3.6, 0.5, 3.3], "optB88-vdW": [1.9, 1.9, -1.5, 2.2, 4.7], "RPBE": [-0.44, 0.0, 13.0, 13.1, 13.1], "log10_prefactor": 18.9}], "CH2CHCH2*": [{"step": "CH2CHCH2* → CH2CHCH* + H*", "rev-vdW-DF2": [0.25, 0.9, 4.9, 6.3, 7.4], "r²SCAN+rVV10": [0.22, 0.88, 5.1, 6.5, 7.5], "optB88-vdW": [0.27, 0.94, 4.4, 6.0, 7.1], "RPBE": [0.29, 0.93, 4.6, 6.1, 7.2], "bonds_at_the_saddle": "C–H 1.45 Å", "log10_prefactor": 14.3}], "CO*": [{"step": "CO* → CO(g)", "values": "as above"}, {"step": "CO* → C* + O*", "rev-vdW-DF2": [1.5, 2.81, -17.1, -12.0, -8.4], "r²SCAN+rVV10": [1.54, 3.0, -19.1, -13.7, -9.8], "optB88-vdW": [1.4, 2.82, -17.2, -12.1, -8.5], "RPBE": [2.09, 3.19, -21.1, -15.4, -11.3], "bonds_at_the_saddle": "C–O 1.79 Å", "log10_prefactor": 12.7}], "CH3CH(CH2)CH3*": [{"step": "CH3CH(CH2)CH3* → CH3C(CH2)CH3* + H*", "values": "as above"}, {"step": "CH3CH(CH2)CH3* → CH3CH(CH2)CH2* + H*", "rev-vdW-DF2": [-0.27, 0.47, 8.1, 8.8, 9.4], "r²SCAN+rVV10": [-0.33, 0.39, 9.0, 9.5, 10.0], "optB88-vdW": [-0.18, 0.59, 6.9, 7.8, 8.5], "RPBE": [-0.1, 0.61, 6.7, 7.6, 8.3], "bonds_at_the_saddle": "C–H 1.51 Å", "log10_prefactor": 13.0}]}, "the_precursor_alone": {"about": "One dose and purge of the precursor on the clean face at 400 °C, in rev-vdW-DF2's simulation.", "gases_given_off_less_taken_up_per_nm2": {"CO(g)": 67, "C2H2(g)": 28, "H2(g)": 28, "Ir(CH2CHCH2)(CO)3(g)": -22, "CH3CHCH2(g)": 0.038}, "left_on_each_nm2": {"C2*": 5.6, "Ir*": 0.068}, "one_of_its_routes": "Ir(CH2CHCH2)(CO)3(g) → Ir(s) + 3/2 C2H2(g) + 3 CO(g) + H2(g)", "steps": [{"step": "Ir(CH2CHCH2)(CO)3(g) → Ir(CH2CHCH2)(CO)3*", "values": "as above"}, {"step": "Ir(CH2CHCH2)(CO)3* → Ir(CO)3* + CH2CHCH2*", "values": "as above"}, {"step": "Ir(CO)3* → Ir(CO)2* + CO*", "rev-vdW-DF2": [-0.51, 0.12, 11.4, 11.6, 11.8], "r²SCAN+rVV10": [-0.62, 0.09, 11.7, 11.9, 12.0], "optB88-vdW": [-0.56, 0.11, 11.5, 11.7, 11.9], "RPBE": [-0.68, 0.1, 11.6, 11.8, 12.0], "bonds_at_the_saddle": "Ir–C 2.55 Å", "log10_prefactor": 12.7}, {"step": "Ir(CO)2* → Ir(CO)* + CO*", "rev-vdW-DF2": [0.03, 0.57, 6.6, 7.6, 8.3], "r²SCAN+rVV10": [0.0, 0.54, 6.9, 7.8, 8.5], "optB88-vdW": [0.04, 0.63, 5.9, 7.1, 7.8], "RPBE": [0.02, 0.74, 4.8, 6.1, 7.0], "bonds_at_the_saddle": "Ir–C 2.59 Å", "log10_prefactor": 12.6}, {"step": "CH2CHCH2* → CH2CHCH* + H*", "values": "as above"}, {"step": "CH2CHCH* → CHCHCH* + H*", "values": "as above"}, {"step": "CHCHCH* → C2H2* + CH*", "values": "as above"}, {"step": "Ir(CO)* → Ir* + CO*", "rev-vdW-DF2": [0.16, 0.66, 5.6, 6.8, 7.7], "r²SCAN+rVV10": [0.14, 0.62, 6.0, 7.2, 8.0], "optB88-vdW": [0.18, 0.73, 4.9, 6.2, 7.2], "RPBE": [0.21, 0.85, 3.6, 5.1, 6.2], "bonds_at_the_saddle": "Ir–C 2.38 Å", "log10_prefactor": 12.6}, {"step": "CO* → CO(g)", "times": "3", "values": "as above"}, {"step": "2 CH* → C2H2*", "times": "1/2", "values": "as above"}, {"step": "C2H2* → C2H2(g)", "times": "3/2", "values": "as above"}, {"step": "2 H* → H2*, with no saddle by assumption", "values": "as above"}, {"step": "H2* → H2(g)", "values": "as above"}, {"step": "Ir* → Ir(s)", "values": "as above"}]}, "by_thermodynamics": {"about": "Each reactant's most favourable overall reaction by itself or with the film, whatever its rate, among the calculated solids and this network's gases, by rev-vdW-DF2's free energy at 300 °C.", "Ir(CH2CHCH2)(CO)3": {"reaction": "2 IrAl(s) + Ir(CH2CHCH2)(CO)3(g) → Al2O3(s) + 3 Ir(s) + 19/4 C(s) + 5/4 CH4(g)", "electronic energy, and free energy at 200, 300 and 400 °C with each gas at 1 bar, in eV": {"rev-vdW-DF2": [-10.09, -9.28, -9.12, -8.95], "r²SCAN+rVV10": [-10.71, -9.9, -9.74, -9.56], "optB88-vdW": [-10.53, -9.72, -9.56, -9.38], "RPBE": [-6.9, -6.1, -5.93, -5.76]}, "agreement": "The functionals agree on the sign at 300 °C, where they differ by up to 3.81 eV, or 44% of its mean size."}, "Al(CH3CH(CH2)CH3)3": {"reaction": "1/2 IrAl(s) + Al(CH3CH(CH2)CH3)3(g) → 1/2 IrAl3(s) + 21/4 C(s) + 27/4 CH4(g)", "electronic energy, and free energy at 200, 300 and 400 °C with each gas at 1 bar, in eV": {"rev-vdW-DF2": [-3.01, -6.89, -7.61, -8.3], "r²SCAN+rVV10": [-3.1, -6.99, -7.7, -8.4], "optB88-vdW": [-2.94, -6.82, -7.54, -8.23], "RPBE": [-3.31, -7.19, -7.91, -8.6]}, "agreement": "The functionals agree on the sign at 300 °C, where they differ by up to 0.37 eV, or 5% of its mean size."}}, "decomposition_in_the_gas": {"method": "Single points in Gaussian bases in our DFT code, on PBE0-D3(BJ) structures, for the single steps that a search with the learned potential OrbMol-v2 found likeliest. Saddles have transition-state theory's rates, and bonds that break without one a ceiling, from rejoining at every collision. The rates are for 10 Pa of the vapour in 100 Pa of N2, and are forward ones alone, so less is lost where the products rejoin. Surfaces, chains and routes of several steps aren't counted, and can be far faster. Against 5 measured rates of silanes' and aluminium alkyls' eliminations at high pressure, the rates were off by a mean factor of 18.1 in ωB97M-V, 19.8 in PBE0-D3(BJ) and 86.0 in r²SCAN-D4. As free-energy barriers, in ωB97M-V, 8 differences between them of over 0.2 eV (0.68 on average) were 29% off, and 100% had the right sign. So ωB97M-V missed our pass mark (tenfold, with differences under 50% off and 85% right in sign). No transition metal's rate was checked, nor the slowing at low pressure. These rates aren't in the simulation.", "Ir(CH2CHCH2)(CO)3": {"fastest_at_400_°C": "Ir(CH2CHCH2)(CO)3 → Ir(CH2CHCH2)(CO)2 + CO", "log10 of a ceiling on the calculated channels' forward rate per second at 200, 300 and 400 °C": {"ωB97M-V": [6.3, 6.6, 6.7], "PBE0-D3(BJ)": [5.6, 6.2, 6.6], "r²SCAN-D4": [5.3, 6.1, 6.5], "ωB97M(2)": [5.9, 6.4, 6.7], "CCSD(T)": [6.3, 6.7, 6.7]}}, "Al(CH3CH(CH2)CH3)3": {"fastest_at_400_°C": "Al(CH3CH(CH2)CH3)3 → AlH(CH3CH(CH2)CH3)2 + CH3C(CH2)CH3", "doubts": ["Some of these results are doubtful; see the notes after them."], "log10 of the calculated channels' forward rate per second at 200, 300 and 400 °C": {"ωB97M-V": [1.4, 3.6, 5.1], "PBE0-D3(BJ)": [2.2, 4.3, 5.7], "r²SCAN-D4": [3.6, 5.4, 6.4], "ωB97M(2)": [1.1, 3.3, 4.9], "CCSD(T)": [1.1, 3.3, 4.9]}, "notes_on_the_results": {"doubts": ["This molecule is one of the check's. At 140 °C and high pressure, ωB97M-V's rate for single molecules is 280 times too fast."]}}}}, "simulated_growth": {"about": "Simulated every 25 °C. Growth is the metal's atoms a nm² in the last cycle, and counts from 0.15. It's unlimited, as in chemical vapour deposition, if it's over 30 or if a dose of the precursor by itself still deposits over a quarter as much after 200 to 1,900 s of it, on the shared steps, which lack any traps or routes that this cycle's add. That deposit may then still be changing, by tenfold or more. What one reactant deposits otherwise is named at about that share, and etching is a net loss of the metal. Such rates assume an endless supply of gas. Self-limited growth needn't be saturated, since the cycle may clear the residues that stop a reactant by itself. A window is where growth is self-limited, the metal's share of the deposit is within 9 at.% of the film's, the precursor doesn't go on depositing with its residues, and no foreign solid is named. One is named only if it's favoured at the end of every dose (in unlimited growth, of the precursor's), among the elements and the incomplete set of compounds, nearly all binary, that were calculated. The face also has to hold over one atom a nm² of each of its foreign elements, even if only in whole ligands, so a solid may be favoured within a window too. Of several, the one that gains most for each of its atoms is named, though another may be more stable. Where the cycles swing, and no solid passes that test in all of them, one that passes it in over half of them is named. Wherever growth passed those tests as self-limited, up to five cycles were also run with the precursor's dose 100 times as long, and likewise with that of any co-reactant with Al or Zn. The precursor's part of a deposit is its metal, and that co-reactant's is all the rest. Unless that part was then under 4.5 atoms a nm², or under 7.5 times the usual growth, whole runs followed with the dose 10 and 100 times as long, and one that swings gives its mean. A rise from one length to the next is steep if each usual dose's length adds over 0.15 atoms a nm², and over a quarter of the usual growth. Growth doesn't count as self-limited where that part passes 45 atoms a nm² (80 for the precursor on a metal, with a co-reactant of Si or B, or with one of Al or Zn where the precursor alone deposits under 0.15) with or after a steep rise, even if it then levels off. Where the hundredfold dose gave under 45, but over 13.5 and over 22.5 times the usual growth, a dose 1,000 times as long was run too, which counts only if its own rise is steep. All those runs start from the clean face, which a longer dose can poison sooner, so a rise can be missed. The amounts are given up to 400 °C, and not for the further runs. All four functionals put every checked deposition from a halide, a carbonyl or RuO4 too far uphill, by about half of its enthalpy's mean size, so a lack of growth, or etching, may be false even where they agree.", "doubt": "Any metal from the precursor by itself grows at this compound face's rates, though it would soon cover the face, so such growth may be false. The precursor's carbon has no sink in the model's main runs, so any that stays shuts the face, and limits the growth by assumption. A lack of deposition by the precursor alone, or a window's upper end, is therefore no sign that it's stable. In the other limit, if its carbon can also become graphite with no barrier, which may be too easy, the precursor alone first goes on depositing at 275 °C in rev-vdW-DF2. Only bare C atoms and chains become graphite, so any other fragments can jam the face, and delay that by over 100 K. Growth counts as self-limited at 300 to 325 °C in r²SCAN+rVV10, though it's unlimited at a lower temperature. Only thresholds tell the two apart, so it may still rise in step with the dose. At 300 to 375 °C in optB88-vdW the cycles don't settle, but swing, and their mean is given. Such swings need the model's uniform layer, and may not be real.", "rev-vdW-DF2": {"outcomes": {"50 to 100 °C": "no growth of IrAl", "125 to 225 °C": "no growth of IrAl, with solid C favoured", "250 °C": "no growth of IrAl, with solid C favoured; the co-reactant by itself, from the clean face, goes on depositing its own metal", "275 °C": "unlimited growth, off the film's composition, with solid C favoured; the co-reactant by itself, from the clean face, goes on depositing its own metal", "300 to 325 °C": "growth, off the film's composition, with solid C favoured; the co-reactant by itself, from the clean face, goes on depositing its own metal", "350 to 375 °C": "the cycles deposit an excess of the co-reactant's metal, with solid C favoured; the co-reactant by itself, from the clean face, goes on depositing its own metal", "400 to 425 °C": "growth, off the film's composition, with solid C favoured; the co-reactant by itself, from the clean face, goes on depositing its own metal", "450 to 650 °C": "no growth of IrAl, with solid C favoured; the co-reactant by itself, from the clean face, goes on depositing its own metal"}, "°C": [100, 150, 200, 250, 300, 350, 400], "Ir in a cycle": [0.026, 0, 0, 0.064, 1.0, 0.14, 0.21], "Al in a cycle": [0, 0, 0, 0.064, 5.3, 3.4, 12], "Ir from the precursor alone, with no sink for its carbon": [0.013, 0, 0, 0.018, 0.082, 0.068, 0.028], "Ir from the precursor alone, if its residues can form solids, and its carbon graphite, with no barrier": [0.013, 0, 0, 0.018, 4.1, 5.8, 23], "atoms from Al(CH3CH(CH2)CH3)3 alone, in one dose after a long exposure of the clean face": [0, 0, 0.013, 0.39, 6.0, 7.6, 15], "still_changing_in_the_last_cycle": "450 and 500 to 575 °C", "earlier_cycles_that_did_grow_where_the_last_doesn't,_if_ten_or_more": {"125 °C": 12}, "where_the_layer_swings_from_cycle_to_cycle_so_that_the_last_ones'_mean_is_given": "425 and 650 °C", "C left in broken ligands by its first dose": [1.1, 7.8, 12, 12, 12, 12, 11], "at_250_°C_where_the_cycles_give_no_growth": {"left_on_each_nm2": {"CHCHCH*": 3.8, "Al(CH3CH(CH2)CH3)*": 3.2, "Al*": 2.1, "CH3C(CH)CH*": 0.092}, "most_limiting_step": "CHCHCH* → C2H2* + CH*, in the dose and purge of Al(CH3CH(CH2)CH3)3. Its barrier on the bare face is 1.34 eV. Made ten times faster both ways, it raises the growth a few cycles later from 0.064 to 0.23, the most of 21 tried that pile up no residue. Over the last 20 of 200 more cycles the mean growth is 0.32 with that haste, and 0.062 without."}}, "r²SCAN+rVV10": {"outcomes": {"50 to 125 °C": "no growth of IrAl", "150 to 250 °C": "no growth of IrAl, with solid C favoured", "275 °C": "unlimited growth, off the film's composition, with solid C favoured", "300 to 325 °C": "self-limited growth, off the film's composition, with solid C favoured", "350 °C": "growth, with solid C favoured; the co-reactant by itself, from the clean face, goes on depositing its own metal", "375 to 400 °C": "unlimited growth, off the film's composition, with solid C favoured; the co-reactant by itself, from the clean face, goes on depositing its own metal", "425 °C": "growth, off the film's composition, with solid C favoured; the co-reactant by itself, from the clean face, goes on depositing its own metal", "450 to 475 °C": "unlimited growth, off the film's composition, with solid C favoured; a dose converts or removes nearly all of the main solid within reach, so the amounts may depend on that assumed depth", "500 °C": "unlimited growth, off the film's composition, with solid C favoured", "525 to 650 °C": "unlimited growth, with solid C favoured"}, "°C": [100, 150, 200, 250, 300, 350, 400], "Ir in a cycle": [0, 0, 0, 0.036, 1.3, 2.8, 0.45], "Al in a cycle": [0, 0, 0, 0, 0.17, 2.5, 3.7], "Ir from the precursor alone, with no sink for its carbon": [0, 0.012, 0, 0.0068, 0.14, 0.1, 0.13], "Ir from the precursor alone, if its residues can form solids, and its carbon graphite, with no barrier": [0, 0.012, 0, 0.0068, 4.2, 5.1, 15], "atoms from Al(CH3CH(CH2)CH3)3 alone, in one dose after a long exposure of the clean face": [0, 0, 0, 0, 0.084, 0.97, 3.6], "atoms a nm² in a cycle with longer doses of Ir(CH2CHCH2)(CO)3": {"325 °C": {"times as long": [1, 10, 100], "Ir": [2.6, 6.0, 31], "Al": [0.71, 0.71, 0.9]}}, "atoms a nm² in a cycle with longer doses of Al(CH3CH(CH2)CH3)3": {"325 °C": {"times as long": [1, 10, 100], "Ir": [2.6, 1.8, 1.7], "Al": [0.71, 3.8, 35]}}, "earlier_cycles_that_did_grow_where_the_last_doesn't,_if_ten_or_more": {"150 °C": 14}, "C left in broken ligands by its first dose": [3.4, 4.3, 12, 12, 12, 12, 12], "at_250_°C_where_the_cycles_give_no_growth": {"left_on_each_nm2": {"CHCHCH*": 4.1, "Al(CH3CH(CH2)CH3)*": 2.8, "Al(CH3CH(CH2)CH3)(CH2CHCH2)*": 0.22, "H*": 0.11}, "most_limiting_step": "CHCHCH* → C2H2* + CH*, in the dose and purge of Al(CH3CH(CH2)CH3)3. Its barrier on the bare face is 1.31 eV. Made ten times faster both ways, it raises the growth a few cycles later from 0.036 to 0.23, the most of 13 tried that pile up no residue. Over the last 20 of 200 more cycles the mean growth is 0.23 with that haste, and 0.036 without."}}, "optB88-vdW": {"outcomes": {"50 to 75 °C": "no growth of IrAl", "100 to 225 °C": "no growth of IrAl, with solid C favoured", "250 to 275 °C": "no growth of IrAl, with solid C favoured; the co-reactant by itself, from the clean face, goes on depositing its own metal", "300 to 325 °C": "unlimited growth, with solid C favoured; the co-reactant by itself, from the clean face, goes on depositing its own metal", "350 °C": "growth, with solid C favoured; the deposit rises steeply with a longer dose of Al(CH3CH(CH2)CH3)3, to several layers", "375 °C": "growth, with solid C favoured; the deposit rises steeply with a longer dose of Ir(CH2CHCH2)(CO)3, to several layers", "400 to 475 °C": "no growth of IrAl, with solid C favoured", "500 to 650 °C": "no growth of IrAl, with solid C favoured; the co-reactant by itself, from the clean face, goes on depositing its own metal"}, "°C": [100, 150, 200, 250, 300, 350, 400], "Ir in a cycle": [0.021, 0, 0, 0.011, 0.28, 1.1, 0], "Al in a cycle": [0, 0, 0, 0.0054, 0.28, 1.6, 0], "Ir from the precursor alone, with no sink for its carbon": [0.013, 0, 0, 0, 0.08, 0.12, 0], "Ir from the precursor alone, if its residues can form solids, and its carbon graphite, with no barrier": [0.013, 0, 0, 0, 0.083, 4.3, 8.1], "atoms from Al(CH3CH(CH2)CH3)3 alone, in one dose after a long exposure of the clean face": [0, 0, 0, 0.31, 1.7, 0.012, 0.014], "atoms a nm² in a cycle with longer doses of Ir(CH2CHCH2)(CO)3": {"350 °C": {"times as long": [1, 10, 100], "Ir": [1.1, 2.9, 23], "Al": [1.6, 5.4, 75]}, "375 °C": {"times as long": [1, 10, 100], "Ir": [1.6, 4.2, 45], "Al": [2.0, 11, 170]}}, "atoms a nm² in a cycle with longer doses of Al(CH3CH(CH2)CH3)3": {"350 °C": {"times as long": [1, 10, 100], "Ir": [1.1, 1.1, 1.1], "Al": [1.6, 78, 1900]}}, "still_changing_in_the_last_cycle": "100 °C", "earlier_cycles_that_did_grow_where_the_last_doesn't,_if_ten_or_more": {"125 °C": 13, "400 °C": 23}, "where_the_layer_swings_from_cycle_to_cycle_so_that_the_last_ones'_mean_is_given": "300 to 375 °C", "C left in broken ligands by its first dose": [0.3, 6.4, 12, 12, 12, 10, 8.0], "at_275_°C_where_the_cycles_give_no_growth": {"left_on_each_nm2": {"CHCHCH*": 4.0, "Al(CH3CH(CH2)CH3)*": 3.2, "Al*": 0.38}}}, "RPBE": {"outcomes": {"50 to 75 °C": "no growth of IrAl", "100 to 275 °C": "no growth of IrAl, with solid C favoured", "300 °C": "self-limited growth, off the film's composition, with solid C favoured", "325 to 350 °C": "unlimited growth, off the film's composition, with solid C favoured", "375 to 650 °C": "no growth of IrAl, with solid C favoured"}, "°C": [100, 150, 200, 250, 300, 350, 400], "Ir in a cycle": [0, 0.0069, 0, 0, 0.25, 0.99, 0.014], "Al in a cycle": [0, 0, 0, 0, 0, 0, 0], "Ir from the precursor alone, with no sink for its carbon": [0.014, 0, 0.019, 0, 0.06, 0.89, 0], "Ir from the precursor alone, if its residues can form solids, and its carbon graphite, with no barrier": [0.014, 0, 0.019, 0, 0.06, 1.9, 7.1], "still_changing_in_the_last_cycle": "175 and 325 to 425 °C", "earlier_cycles_that_did_grow_where_the_last_doesn't,_if_ten_or_more": {"375 °C": 97, "400 °C": 78}, "C left in broken ligands by its first dose": [4.3, 9.5, 12, 12, 12, 7.0, 2.0], "at_275_°C_where_the_cycles_give_no_growth": {"left_on_each_nm2": {"CHCHCH*": 3.9, "Ir*": 0.073, "Al(CH3CH(CH2)CH3)*": 0.052}, "most_limiting_step": "CHCHCH* → C2H2* + CH*, in the dose and purge of Al(CH3CH(CH2)CH3)3. Its barrier on the bare face is 1.50 eV. Made ten times faster both ways, it raises the growth a few cycles later from 0.037 to 0.63, the most of 14 tried that pile up no residue. Over the last 20 of 200 more cycles the mean growth is 0.63 with that haste, and 0.037 without."}}, "rev-vdW-DF2, if every adsorbate crowds every other": {"50 to 75 °C": "no growth of IrAl", "100 to 250 °C": "no growth of IrAl, with solid C favoured", "275 °C": "unlimited growth, with solid C favoured", "300 °C": "self-limited growth, off the film's composition, with solid C favoured", "325 °C": "growth, off the film's composition, with solid C favoured; the deposit rises steeply with a longer dose of Ir(CH2CHCH2)(CO)3, to several layers", "350 to 650 °C": "no growth of IrAl, with solid C favoured"}}, "one_simulated_cycle": {"about": "Cycle 100 of rev-vdW-DF2's simulation at 275 °C, on each nm². Only the largest amounts are given.", "doses": [{"dose": "Ir(CH2CHCH2)(CO)3", "gases_given_off_less_taken_up": {"CO(g)": 0.88, "Ir(CH2CHCH2)(CO)3(g)": -0.29, "H2(g)": 0.23, "C2H2(g)": 0.11, "CH3CCH(g)": 0.066, "CH3C(CH2)CH3(g)": 0.017, "CH2CCH2(g)": 0.0054}, "left_after_its_purge": {"Al*": 5.9, "Al(CH3CH(CH2)CH3)*": 3.2, "CHCHCH*": 3.0, "CH3C(CH)CH*": 0.99}, "change_in_solids": {"IrAl(s)": 0.38, "IrAl3(s)": -0.095}}, {"dose": "Al(CH3CH(CH2)CH3)3", "gases_given_off_less_taken_up": {"CH3C(CH2)CH3(g)": 2.2, "H2(g)": 1.4, "Al(CH3CH(CH2)CH3)3(g)": -0.78, "C2H2(g)": 0.27, "CH3CCH(g)": 0.054, "CH2CCH2(g)": 0.048}, "left_after_its_purge": {"Al*": 6.1, "Al(CH3CH(CH2)CH3)*": 3.2, "CHCHCH*": 2.8, "CH3C(CH)CH*": 0.99, "C2*": 0.067}, "change_in_solids": {"IrAl(s)": -0.33, "IrAl3(s)": 0.33}}]}, "simulated_window_up_to_400_°C": {"rev-vdW-DF2": "none", "r²SCAN+rVV10": "none", "optB88-vdW": "none", "RPBE": "none", "agreement": "No functional has one.", "rev-vdW-DF2, if every adsorbate crowds every other": "none", "self-limited growth, without the window's other conditions": {"rev-vdW-DF2": "none", "r²SCAN+rVV10": "300 to 325 °C", "optB88-vdW": "none", "RPBE": "300 °C"}}}